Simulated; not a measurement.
{"series": "on several surfaces: Si(nPr)Cl₃ binds at X–H and loses Cl as HCl", "what_changes": "the surface", "about": "These values are gathered from the members' own records, and the series may have further members that aren't given here. A pair of members is compared in the methods that have both. The methods disagree on it if two put it in opposite orders, each by more than any stated margin, and it's otherwise too close to tell if one is within that margin. Signs are counted likewise. A percentage is null where the mean size is within the margin. Agreement between methods doesn't show that they're right.", "quantities": [{"quantity": "the barrier from the lowest earlier minimum on the surface to the saddle, in eV", "methods_and_checks": [{"for": ["Si(100)-(2×1), with one H on each dimer atom"], "about": "Plane-wave PAW DFT on slabs in the DFT code, with no zero-point terms. A learned potential proposed the structures, r²SCAN+rVV10 converged them, and any other method is a single point on those. This sort of step hasn't been checked against measurements. Where 17 of our saddles' energies from the gas were set against experiments, mostly for small molecules on silicon and metals, r²SCAN+rVV10 was off by 0.38 eV on average (70% of their mean size), and too low in 16. On the same structures the error was 0.30 eV (55%) in rev-vdW-DF2, 0.28 eV (51%) in RPBE. RPBE has no dispersion term, so can put a state that dispersion binds, as it does a large adsorbed molecule, far too high. The methods' agreement is therefore also counted without it. A value “on a cluster” is a hybrid's on the slab, corrected to the named method on a cluster that is cut from it, and so isn't independent of that hybrid's."}, {"for": ["amorphous SiO₂ with 4.1 OH per nm²", "α-cristobalite SiO₂(101) with 4.9 single silanols per nm²", "β-Si₃N₄(0001) with 6.0 NH₂ and 6.0 NH per nm²"], "about": "Plane-wave PAW DFT on slabs in the DFT code, with no zero-point terms. A learned potential proposed the structures, r²SCAN+rVV10 converged them, and any other method is a single point on those. This sort of step missed our check against measurements. Against 4 measured apparent activation energies, of silanes with silica's OH and of water with Al–CH₃, with zero-point terms added, r²SCAN+rVV10 was off by 0.27 eV on average (31% of their mean size), and too low in 2. On the same structures the error was 0.26 eV (30%) in HSE06-D3(BJ), 0.28 eV (33%) in rev-vdW-DF2, 0.48 eV (56%) in RPBE. Of 5 differences over 0.3 eV between those cases, r²SCAN+rVV10 had the right sign in 3, and was off by 0.45 eV (55%) on average. One reference was measured in supercritical CO₂, and one is our slope through two measured rates. No barrier of a metal precursor, or on a nitride, was checked. As a rough test of energies, one molecule's ligand exchanges in r²SCAN+rVV10 released this share of a whole cycle's measured heat, which includes the film's condensation: 72% for Al₂O₃. RPBE has no dispersion term, so can put a state that dispersion binds, as it does a large adsorbed molecule, far too high. The methods' agreement is therefore also counted without it. A value “on a cluster” is a hybrid's on the slab, corrected to the named method on a cluster that is cut from it, and so isn't independent of that hybrid's."}, {"for": ["hydroxylated monoclinic HfO₂(-111), with 2.3 terminal OH and 2.3 bridging OH per nm²", "hydroxylated α-Al₂O₃(0001), with 15.3 bridging OH per nm²"], "about": "Plane-wave PAW DFT on slabs in the DFT code, with no zero-point terms. A learned potential proposed the structures, r²SCAN+rVV10 converged them, and any other method is a single point on those. This sort of step missed our check against measurements. Against 4 measured apparent activation energies, of silanes with silica's OH and of water with Al–CH₃, with zero-point terms added, r²SCAN+rVV10 was off by 0.27 eV on average (31% of their mean size), and too low in 2. On the same structures the error was 0.26 eV (30%) in HSE06-D3(BJ), 0.28 eV (33%) in rev-vdW-DF2, 0.48 eV (56%) in RPBE. Of 5 differences over 0.3 eV between those cases, r²SCAN+rVV10 had the right sign in 3, and was off by 0.45 eV (55%) on average. One reference was measured in supercritical CO₂, and one is our slope through two measured rates. No barrier of a metal precursor, or on a nitride, was checked. As a rough test of energies, one molecule's ligand exchanges in r²SCAN+rVV10 released this share of a whole cycle's measured heat, which includes the film's condensation: 72% for Al₂O₃. RPBE has no dispersion term, so can put a state that dispersion binds, as it does a large adsorbed molecule, far too high. The methods' agreement is therefore also counted without it."}], "members": [{"member": "Si(100)-(2×1), with one H on each dimer atom", "note": "Its own record lists a doubt.", "r²SCAN+rVV10": 1.85, "CCSD(T) on a cluster": 2.03, "HSE06-D3(BJ)": 1.82, "rev-vdW-DF2": 1.7, "RPBE": 2.48, "ωB97M-V": 2.0}, {"member": "amorphous SiO₂ with 4.1 OH per nm²", "note": "Its own record lists a doubt. It lies at whichever site of one amorphous patch its own search chose, so a difference from another member can be that of their sites.", "r²SCAN+rVV10": 1.27, "CCSD(T) on a cluster": 1.42, "HSE06-D3(BJ)": 1.42, "rev-vdW-DF2": 1.27, "RPBE": 1.02, "ωB97M-V": 1.38}, {"member": "hydroxylated monoclinic HfO₂(-111), with 2.3 terminal OH and 2.3 bridging OH per nm²", "note": "Its own record says why its value may be off, so it's left out here."}, {"member": "hydroxylated α-Al₂O₃(0001), with 15.3 bridging OH per nm²", "r²SCAN+rVV10": 1.19, "HSE06-D3(BJ)": 1.12, "rev-vdW-DF2": 1.11, "RPBE": 1.62, "ωB97M-V": 1.25}, {"member": "α-cristobalite SiO₂(101) with 4.9 single silanols per nm²", "note": "Its own record lists a doubt.", "r²SCAN+rVV10": 0.8, "CCSD(T) on a cluster": 0.9, "HSE06-D3(BJ)": 0.84, "rev-vdW-DF2": 0.82, "RPBE": 1.06, "ωB97M-V": 0.82}, {"member": "β-Si₃N₄(0001) with 6.0 NH₂ and 6.0 NH per nm²", "note": "Its own record lists a doubt.", "r²SCAN+rVV10": 0.54, "CCSD(T) on a cluster": 0.57, "HSE06-D3(BJ)": 0.51, "rev-vdW-DF2": 0.57, "RPBE": 1.27, "ωB97M-V": 0.55}], "agreement": {"margin": 0.03, "all methods but CCSD(T) on a cluster and RPBE": {"on_each_member's_sign": {"agree": 5, "disagree": 0}, "on_each_pair's_order": {"agree": 10, "disagree": 0}}, "all methods": {"on_each_member's_sign": {"agree": 5, "disagree": 0}, "on_each_pair's_order": {"agree": 6, "disagree": 4}}, "HSE06-D3(BJ) against r²SCAN+rVV10": {"on_each_member's_sign": {"agree": 5, "disagree": 0}, "on_each_pair's_order": {"agree": 10, "disagree": 0}, "mean_difference": 0.012, "mean_absolute_difference_as_percent_of_the_mean_size": 5.7, "mean_absolute_difference_in_changes_between_members_as_percent_of_their_mean_size": 16.5}, "rev-vdW-DF2 against r²SCAN+rVV10": {"on_each_member's_sign": {"agree": 5, "disagree": 0}, "on_each_pair's_order": {"agree": 10, "disagree": 0}, "mean_difference": -0.036, "mean_absolute_difference_as_percent_of_the_mean_size": 5.0, "mean_absolute_difference_in_changes_between_members_as_percent_of_their_mean_size": 14.9}, "ωB97M-V against r²SCAN+rVV10": {"on_each_member's_sign": {"agree": 5, "disagree": 0}, "on_each_pair's_order": {"agree": 10, "disagree": 0}, "mean_difference": 0.07, "mean_absolute_difference_as_percent_of_the_mean_size": 6.2, "mean_absolute_difference_in_changes_between_members_as_percent_of_their_mean_size": 12.0}, "RPBE against r²SCAN+rVV10": {"on_each_member's_sign": {"agree": 5, "disagree": 0}, "on_each_pair's_order": {"agree": 6, "disagree": 4}, "mean_difference": 0.36, "mean_absolute_difference_as_percent_of_the_mean_size": 40.7, "mean_absolute_difference_in_changes_between_members_as_percent_of_their_mean_size": 75.4}, "CCSD(T) on a cluster against r²SCAN+rVV10": {"on_each_member's_sign": {"agree": 4, "disagree": 0}, "on_each_pair's_order": {"agree": 6, "disagree": 0}, "mean_difference": 0.115, "mean_absolute_difference_as_percent_of_the_mean_size": 10.3, "mean_absolute_difference_in_changes_between_members_as_percent_of_their_mean_size": 11.4}}}, {"quantity": "the largest rise on the whole way from the reactants to the products, any desorption included, in eV", "methods_and_checks": [{"for": ["Si(100)-(2×1), with one H on each dimer atom"], "about": "Plane-wave PAW DFT on slabs in the DFT code, with no zero-point terms. A learned potential proposed the structures, r²SCAN+rVV10 converged them, and any other method is a single point on those. This sort of step hasn't been checked against measurements. Where 17 of our saddles' energies from the gas were set against experiments, mostly for small molecules on silicon and metals, r²SCAN+rVV10 was off by 0.38 eV on average (70% of their mean size), and too low in 16. On the same structures the error was 0.30 eV (55%) in rev-vdW-DF2, 0.28 eV (51%) in RPBE. RPBE has no dispersion term, so can put a state that dispersion binds, as it does a large adsorbed molecule, far too high. The methods' agreement is therefore also counted without it. A value “on a cluster” is a hybrid's on the slab, corrected to the named method on a cluster that is cut from it, and so isn't independent of that hybrid's."}, {"for": ["amorphous SiO₂ with 4.1 OH per nm²", "α-cristobalite SiO₂(101) with 4.9 single silanols per nm²", "β-Si₃N₄(0001) with 6.0 NH₂ and 6.0 NH per nm²"], "about": "Plane-wave PAW DFT on slabs in the DFT code, with no zero-point terms. A learned potential proposed the structures, r²SCAN+rVV10 converged them, and any other method is a single point on those. This sort of step missed our check against measurements. Against 4 measured apparent activation energies, of silanes with silica's OH and of water with Al–CH₃, with zero-point terms added, r²SCAN+rVV10 was off by 0.27 eV on average (31% of their mean size), and too low in 2. On the same structures the error was 0.26 eV (30%) in HSE06-D3(BJ), 0.28 eV (33%) in rev-vdW-DF2, 0.48 eV (56%) in RPBE. Of 5 differences over 0.3 eV between those cases, r²SCAN+rVV10 had the right sign in 3, and was off by 0.45 eV (55%) on average. One reference was measured in supercritical CO₂, and one is our slope through two measured rates. No barrier of a metal precursor, or on a nitride, was checked. As a rough test of energies, one molecule's ligand exchanges in r²SCAN+rVV10 released this share of a whole cycle's measured heat, which includes the film's condensation: 72% for Al₂O₃. RPBE has no dispersion term, so can put a state that dispersion binds, as it does a large adsorbed molecule, far too high. The methods' agreement is therefore also counted without it. A value “on a cluster” is a hybrid's on the slab, corrected to the named method on a cluster that is cut from it, and so isn't independent of that hybrid's."}, {"for": ["hydroxylated monoclinic HfO₂(-111), with 2.3 terminal OH and 2.3 bridging OH per nm²", "hydroxylated α-Al₂O₃(0001), with 15.3 bridging OH per nm²"], "about": "Plane-wave PAW DFT on slabs in the DFT code, with no zero-point terms. A learned potential proposed the structures, r²SCAN+rVV10 converged them, and any other method is a single point on those. This sort of step missed our check against measurements. Against 4 measured apparent activation energies, of silanes with silica's OH and of water with Al–CH₃, with zero-point terms added, r²SCAN+rVV10 was off by 0.27 eV on average (31% of their mean size), and too low in 2. On the same structures the error was 0.26 eV (30%) in HSE06-D3(BJ), 0.28 eV (33%) in rev-vdW-DF2, 0.48 eV (56%) in RPBE. Of 5 differences over 0.3 eV between those cases, r²SCAN+rVV10 had the right sign in 3, and was off by 0.45 eV (55%) on average. One reference was measured in supercritical CO₂, and one is our slope through two measured rates. No barrier of a metal precursor, or on a nitride, was checked. As a rough test of energies, one molecule's ligand exchanges in r²SCAN+rVV10 released this share of a whole cycle's measured heat, which includes the film's condensation: 72% for Al₂O₃. RPBE has no dispersion term, so can put a state that dispersion binds, as it does a large adsorbed molecule, far too high. The methods' agreement is therefore also counted without it."}], "members": [{"member": "Si(100)-(2×1), with one H on each dimer atom", "note": "Its own record lists a doubt.", "r²SCAN+rVV10": 1.85, "CCSD(T) on a cluster": 2.03, "HSE06-D3(BJ)": 1.82, "rev-vdW-DF2": 1.7, "RPBE": 2.72, "ωB97M-V": 2.0}, {"member": "amorphous SiO₂ with 4.1 OH per nm²", "note": "Its own record lists a doubt. It lies at whichever site of one amorphous patch its own search chose, so a difference from another member can be that of their sites.", "r²SCAN+rVV10": 1.27, "CCSD(T) on a cluster": 1.42, "HSE06-D3(BJ)": 1.42, "rev-vdW-DF2": 1.27, "RPBE": 1.44, "ωB97M-V": 1.38}, {"member": "hydroxylated monoclinic HfO₂(-111), with 2.3 terminal OH and 2.3 bridging OH per nm²", "note": "Its own record lists a doubt.", "r²SCAN+rVV10": 0.89, "HSE06-D3(BJ)": 0.89, "rev-vdW-DF2": 0.75, "RPBE": 1.3, "ωB97M-V": 0.82}, {"member": "hydroxylated α-Al₂O₃(0001), with 15.3 bridging OH per nm²", "r²SCAN+rVV10": 1.19, "HSE06-D3(BJ)": 1.12, "rev-vdW-DF2": 1.11, "RPBE": 1.95, "ωB97M-V": 1.25}, {"member": "α-cristobalite SiO₂(101) with 4.9 single silanols per nm²", "note": "Its own record lists a doubt.", "r²SCAN+rVV10": 0.8, "CCSD(T) on a cluster": 0.9, "HSE06-D3(BJ)": 0.84, "rev-vdW-DF2": 0.82, "RPBE": 1.32, "ωB97M-V": 0.82}, {"member": "β-Si₃N₄(0001) with 6.0 NH₂ and 6.0 NH per nm²", "note": "Other bonds changed too, so its value isn't this step's."}], "agreement": {"margin": 0.03, "all methods but CCSD(T) on a cluster and RPBE": {"on_each_member's_sign": {"agree": 5, "disagree": 0}, "on_each_pair's_order": {"agree": 9, "disagree": 1}}, "all methods": {"on_each_member's_sign": {"agree": 5, "disagree": 0}, "on_each_pair's_order": {"agree": 8, "disagree": 2}}, "HSE06-D3(BJ) against r²SCAN+rVV10": {"on_each_member's_sign": {"agree": 5, "disagree": 0}, "on_each_pair's_order": {"agree": 10, "disagree": 0}, "mean_difference": 0.018, "mean_absolute_difference_as_percent_of_the_mean_size": 4.8, "mean_absolute_difference_in_changes_between_members_as_percent_of_their_mean_size": 20.6}, "rev-vdW-DF2 against r²SCAN+rVV10": {"on_each_member's_sign": {"agree": 5, "disagree": 0}, "on_each_pair's_order": {"agree": 9, "disagree": 1}, "mean_difference": -0.07, "mean_absolute_difference_as_percent_of_the_mean_size": 6.5, "mean_absolute_difference_in_changes_between_members_as_percent_of_their_mean_size": 19.4}, "ωB97M-V against r²SCAN+rVV10": {"on_each_member's_sign": {"agree": 5, "disagree": 0}, "on_each_pair's_order": {"agree": 9, "disagree": 0, "too_close_to_tell": 1}, "mean_difference": 0.054, "mean_absolute_difference_as_percent_of_the_mean_size": 6.8, "mean_absolute_difference_in_changes_between_members_as_percent_of_their_mean_size": 21.4}, "RPBE against r²SCAN+rVV10": {"on_each_member's_sign": {"agree": 5, "disagree": 0}, "on_each_pair's_order": {"agree": 8, "disagree": 1, "too_close_to_tell": 1}, "mean_difference": 0.546, "mean_absolute_difference_as_percent_of_the_mean_size": 45.5, "mean_absolute_difference_in_changes_between_members_as_percent_of_their_mean_size": 70.6}, "CCSD(T) on a cluster against r²SCAN+rVV10": {"on_each_member's_sign": {"agree": 3, "disagree": 0}, "on_each_pair's_order": {"agree": 3, "disagree": 0}, "mean_difference": 0.143, "mean_absolute_difference_as_percent_of_the_mean_size": 11.0, "mean_absolute_difference_in_changes_between_members_as_percent_of_their_mean_size": 7.6}}}, {"quantity": "the saddle's energy from the gas, in eV", "methods_and_checks": [{"for": ["Si(100)-(2×1), with one H on each dimer atom"], "about": "Plane-wave PAW DFT on slabs in the DFT code, with no zero-point terms. A learned potential proposed the structures, r²SCAN+rVV10 converged them, and any other method is a single point on those. This sort of step hasn't been checked against measurements. Where 17 of our saddles' energies from the gas were set against experiments, mostly for small molecules on silicon and metals, r²SCAN+rVV10 was off by 0.38 eV on average (70% of their mean size), and too low in 16. On the same structures the error was 0.30 eV (55%) in rev-vdW-DF2, 0.28 eV (51%) in RPBE. RPBE has no dispersion term, so can put a state that dispersion binds, as it does a large adsorbed molecule, far too high. The methods' agreement is therefore also counted without it. A value “on a cluster” is a hybrid's on the slab, corrected to the named method on a cluster that is cut from it, and so isn't independent of that hybrid's."}, {"for": ["amorphous SiO₂ with 4.1 OH per nm²", "α-cristobalite SiO₂(101) with 4.9 single silanols per nm²", "β-Si₃N₄(0001) with 6.0 NH₂ and 6.0 NH per nm²"], "about": "Plane-wave PAW DFT on slabs in the DFT code, with no zero-point terms. A learned potential proposed the structures, r²SCAN+rVV10 converged them, and any other method is a single point on those. This sort of step missed our check against measurements. Against 4 measured apparent activation energies, of silanes with silica's OH and of water with Al–CH₃, with zero-point terms added, r²SCAN+rVV10 was off by 0.27 eV on average (31% of their mean size), and too low in 2. On the same structures the error was 0.26 eV (30%) in HSE06-D3(BJ), 0.28 eV (33%) in rev-vdW-DF2, 0.48 eV (56%) in RPBE. Of 5 differences over 0.3 eV between those cases, r²SCAN+rVV10 had the right sign in 3, and was off by 0.45 eV (55%) on average. One reference was measured in supercritical CO₂, and one is our slope through two measured rates. No barrier of a metal precursor, or on a nitride, was checked. As a rough test of energies, one molecule's ligand exchanges in r²SCAN+rVV10 released this share of a whole cycle's measured heat, which includes the film's condensation: 72% for Al₂O₃. RPBE has no dispersion term, so can put a state that dispersion binds, as it does a large adsorbed molecule, far too high. The methods' agreement is therefore also counted without it. A value “on a cluster” is a hybrid's on the slab, corrected to the named method on a cluster that is cut from it, and so isn't independent of that hybrid's."}, {"for": ["hydroxylated monoclinic HfO₂(-111), with 2.3 terminal OH and 2.3 bridging OH per nm²", "hydroxylated α-Al₂O₃(0001), with 15.3 bridging OH per nm²"], "about": "Plane-wave PAW DFT on slabs in the DFT code, with no zero-point terms. A learned potential proposed the structures, r²SCAN+rVV10 converged them, and any other method is a single point on those. This sort of step missed our check against measurements. Against 4 measured apparent activation energies, of silanes with silica's OH and of water with Al–CH₃, with zero-point terms added, r²SCAN+rVV10 was off by 0.27 eV on average (31% of their mean size), and too low in 2. On the same structures the error was 0.26 eV (30%) in HSE06-D3(BJ), 0.28 eV (33%) in rev-vdW-DF2, 0.48 eV (56%) in RPBE. Of 5 differences over 0.3 eV between those cases, r²SCAN+rVV10 had the right sign in 3, and was off by 0.45 eV (55%) on average. One reference was measured in supercritical CO₂, and one is our slope through two measured rates. No barrier of a metal precursor, or on a nitride, was checked. As a rough test of energies, one molecule's ligand exchanges in r²SCAN+rVV10 released this share of a whole cycle's measured heat, which includes the film's condensation: 72% for Al₂O₃. RPBE has no dispersion term, so can put a state that dispersion binds, as it does a large adsorbed molecule, far too high. The methods' agreement is therefore also counted without it."}], "members": [{"member": "Si(100)-(2×1), with one H on each dimer atom", "note": "Its own record lists a doubt.", "r²SCAN+rVV10": 1.48, "CCSD(T) on a cluster": 1.57, "HSE06-D3(BJ)": 1.28, "rev-vdW-DF2": 1.31, "RPBE": 2.72, "ωB97M-V": 1.52}, {"member": "amorphous SiO₂ with 4.1 OH per nm²", "note": "Its own record lists a doubt. It lies at whichever site of one amorphous patch its own search chose, so a difference from another member can be that of their sites.", "r²SCAN+rVV10": 0.46, "CCSD(T) on a cluster": 0.57, "HSE06-D3(BJ)": 0.47, "rev-vdW-DF2": 0.54, "RPBE": 1.44, "ωB97M-V": 0.5}, {"member": "hydroxylated monoclinic HfO₂(-111), with 2.3 terminal OH and 2.3 bridging OH per nm²", "note": "Its own record says why its value may be off, so it's left out here."}, {"member": "hydroxylated α-Al₂O₃(0001), with 15.3 bridging OH per nm²", "r²SCAN+rVV10": 0.5, "HSE06-D3(BJ)": 0.28, "rev-vdW-DF2": 0.49, "RPBE": 1.95, "ωB97M-V": 0.51}, {"member": "α-cristobalite SiO₂(101) with 4.9 single silanols per nm²", "note": "Its own record lists a doubt.", "r²SCAN+rVV10": 0.19, "CCSD(T) on a cluster": 0.25, "HSE06-D3(BJ)": 0.13, "rev-vdW-DF2": 0.28, "RPBE": 1.32, "ωB97M-V": 0.18}, {"member": "β-Si₃N₄(0001) with 6.0 NH₂ and 6.0 NH per nm²", "note": "Its own record lists a doubt.", "r²SCAN+rVV10": 0.0, "CCSD(T) on a cluster": -0.01, "HSE06-D3(BJ)": -0.11, "rev-vdW-DF2": 0.1, "RPBE": 1.52, "ωB97M-V": -0.04}], "agreement": {"margin": 0.03, "all methods but CCSD(T) on a cluster and RPBE": {"on_each_member's_sign": {"agree": 4, "disagree": 1}, "on_each_pair's_order": {"agree": 9, "disagree": 1}}, "all methods": {"on_each_member's_sign": {"agree": 4, "disagree": 1}, "on_each_pair's_order": {"agree": 7, "disagree": 3}}, "HSE06-D3(BJ) against r²SCAN+rVV10": {"on_each_member's_sign": {"agree": 4, "disagree": 0, "too_close_to_tell": 1}, "on_each_pair's_order": {"agree": 9, "disagree": 1}, "mean_difference": -0.116, "mean_absolute_difference_as_percent_of_the_mean_size": 22.8, "mean_absolute_difference_in_changes_between_members_as_percent_of_their_mean_size": 18.3}, "rev-vdW-DF2 against r²SCAN+rVV10": {"on_each_member's_sign": {"agree": 4, "disagree": 0, "too_close_to_tell": 1}, "on_each_pair's_order": {"agree": 9, "disagree": 1}, "mean_difference": 0.018, "mean_absolute_difference_as_percent_of_the_mean_size": 17.1, "mean_absolute_difference_in_changes_between_members_as_percent_of_their_mean_size": 19.6}, "ωB97M-V against r²SCAN+rVV10": {"on_each_member's_sign": {"agree": 4, "disagree": 0, "too_close_to_tell": 1}, "on_each_pair's_order": {"agree": 9, "disagree": 0, "too_close_to_tell": 1}, "mean_difference": 0.008, "mean_absolute_difference_as_percent_of_the_mean_size": 5.3, "mean_absolute_difference_in_changes_between_members_as_percent_of_their_mean_size": 6.4}, "RPBE against r²SCAN+rVV10": {"on_each_member's_sign": {"agree": 4, "disagree": 0, "too_close_to_tell": 1}, "on_each_pair's_order": {"agree": 8, "disagree": 2}, "mean_difference": 1.26, "mean_absolute_difference_as_percent_of_the_mean_size": 240.3, "mean_absolute_difference_in_changes_between_members_as_percent_of_their_mean_size": 42.8}, "CCSD(T) on a cluster against r²SCAN+rVV10": {"on_each_member's_sign": {"agree": 3, "disagree": 0, "too_close_to_tell": 1}, "on_each_pair's_order": {"agree": 6, "disagree": 0}, "mean_difference": 0.0625, "mean_absolute_difference_as_percent_of_the_mean_size": 12.7, "mean_absolute_difference_in_changes_between_members_as_percent_of_their_mean_size": 8.3}}}, {"quantity": "the adsorption energy, in eV", "methods_and_checks": [{"for": ["Si(100)-(2×1), with one H on each dimer atom"], "about": "Plane-wave PAW DFT on slabs in the DFT code, with no zero-point terms. A learned potential proposed the structures, r²SCAN+rVV10 converged them, and any other method is a single point on those. This sort of step hasn't been checked against measurements. Where 17 of our saddles' energies from the gas were set against experiments, mostly for small molecules on silicon and metals, r²SCAN+rVV10 was off by 0.38 eV on average (70% of their mean size), and too low in 16. On the same structures the error was 0.30 eV (55%) in rev-vdW-DF2, 0.28 eV (51%) in RPBE. RPBE has no dispersion term, so can put a state that dispersion binds, as it does a large adsorbed molecule, far too high. The methods' agreement is therefore also counted without it. A value “on a cluster” is a hybrid's on the slab, corrected to the named method on a cluster that is cut from it, and so isn't independent of that hybrid's."}, {"for": ["amorphous SiO₂ with 4.1 OH per nm²", "α-cristobalite SiO₂(101) with 4.9 single silanols per nm²", "β-Si₃N₄(0001) with 6.0 NH₂ and 6.0 NH per nm²"], "about": "Plane-wave PAW DFT on slabs in the DFT code, with no zero-point terms. A learned potential proposed the structures, r²SCAN+rVV10 converged them, and any other method is a single point on those. This sort of step missed our check against measurements. Against 4 measured apparent activation energies, of silanes with silica's OH and of water with Al–CH₃, with zero-point terms added, r²SCAN+rVV10 was off by 0.27 eV on average (31% of their mean size), and too low in 2. On the same structures the error was 0.26 eV (30%) in HSE06-D3(BJ), 0.28 eV (33%) in rev-vdW-DF2, 0.48 eV (56%) in RPBE. Of 5 differences over 0.3 eV between those cases, r²SCAN+rVV10 had the right sign in 3, and was off by 0.45 eV (55%) on average. One reference was measured in supercritical CO₂, and one is our slope through two measured rates. No barrier of a metal precursor, or on a nitride, was checked. As a rough test of energies, one molecule's ligand exchanges in r²SCAN+rVV10 released this share of a whole cycle's measured heat, which includes the film's condensation: 72% for Al₂O₃. RPBE has no dispersion term, so can put a state that dispersion binds, as it does a large adsorbed molecule, far too high. The methods' agreement is therefore also counted without it. A value “on a cluster” is a hybrid's on the slab, corrected to the named method on a cluster that is cut from it, and so isn't independent of that hybrid's."}, {"for": ["hydroxylated monoclinic HfO₂(-111), with 2.3 terminal OH and 2.3 bridging OH per nm²", "hydroxylated α-Al₂O₃(0001), with 15.3 bridging OH per nm²"], "about": "Plane-wave PAW DFT on slabs in the DFT code, with no zero-point terms. A learned potential proposed the structures, r²SCAN+rVV10 converged them, and any other method is a single point on those. This sort of step missed our check against measurements. Against 4 measured apparent activation energies, of silanes with silica's OH and of water with Al–CH₃, with zero-point terms added, r²SCAN+rVV10 was off by 0.27 eV on average (31% of their mean size), and too low in 2. On the same structures the error was 0.26 eV (30%) in HSE06-D3(BJ), 0.28 eV (33%) in rev-vdW-DF2, 0.48 eV (56%) in RPBE. Of 5 differences over 0.3 eV between those cases, r²SCAN+rVV10 had the right sign in 3, and was off by 0.45 eV (55%) on average. One reference was measured in supercritical CO₂, and one is our slope through two measured rates. No barrier of a metal precursor, or on a nitride, was checked. As a rough test of energies, one molecule's ligand exchanges in r²SCAN+rVV10 released this share of a whole cycle's measured heat, which includes the film's condensation: 72% for Al₂O₃. RPBE has no dispersion term, so can put a state that dispersion binds, as it does a large adsorbed molecule, far too high. The methods' agreement is therefore also counted without it."}], "members": [{"member": "Si(100)-(2×1), with one H on each dimer atom", "note": "Its own record lists a doubt.", "r²SCAN+rVV10": -0.36, "CCSD(T) on a cluster": -0.46, "HSE06-D3(BJ)": -0.53, "rev-vdW-DF2": -0.39, "RPBE": 0.24, "ωB97M-V": -0.47}, {"member": "amorphous SiO₂ with 4.1 OH per nm²", "note": "Its own record lists a doubt. It lies at whichever site of one amorphous patch its own search chose, so a difference from another member can be that of their sites.", "r²SCAN+rVV10": -0.81, "CCSD(T) on a cluster": -0.85, "HSE06-D3(BJ)": -0.95, "rev-vdW-DF2": -0.73, "RPBE": 0.41, "ωB97M-V": -0.88}, {"member": "hydroxylated monoclinic HfO₂(-111), with 2.3 terminal OH and 2.3 bridging OH per nm²", "note": "Its own record lists a doubt.", "r²SCAN+rVV10": -1.41, "HSE06-D3(BJ)": -1.59, "rev-vdW-DF2": -1.13, "RPBE": 0.26, "ωB97M-V": -1.51}, {"member": "hydroxylated α-Al₂O₃(0001), with 15.3 bridging OH per nm²", "r²SCAN+rVV10": -0.69, "HSE06-D3(BJ)": -0.84, "rev-vdW-DF2": -0.62, "RPBE": 0.33, "ωB97M-V": -0.74}, {"member": "α-cristobalite SiO₂(101) with 4.9 single silanols per nm²", "note": "Its own record lists a doubt.", "r²SCAN+rVV10": -0.61, "CCSD(T) on a cluster": -0.65, "HSE06-D3(BJ)": -0.71, "rev-vdW-DF2": -0.54, "RPBE": 0.26, "ωB97M-V": -0.65}, {"member": "β-Si₃N₄(0001) with 6.0 NH₂ and 6.0 NH per nm²", "note": "Its own record lists a doubt.", "r²SCAN+rVV10": -0.54, "CCSD(T) on a cluster": -0.58, "HSE06-D3(BJ)": -0.62, "rev-vdW-DF2": -0.47, "RPBE": 0.25, "ωB97M-V": -0.58}], "agreement": {"margin": 0.03, "all methods but CCSD(T) on a cluster and RPBE": {"on_each_member's_sign": {"agree": 6, "disagree": 0}, "on_each_pair's_order": {"agree": 15, "disagree": 0}}, "all methods": {"on_each_member's_sign": {"agree": 0, "disagree": 6}, "on_each_pair's_order": {"agree": 2, "disagree": 7, "too_close_to_tell": 6}}, "HSE06-D3(BJ) against r²SCAN+rVV10": {"on_each_member's_sign": {"agree": 6, "disagree": 0}, "on_each_pair's_order": {"agree": 15, "disagree": 0}, "mean_difference": -0.137, "mean_absolute_difference_as_percent_of_the_mean_size": 18.6, "mean_absolute_difference_in_changes_between_members_as_percent_of_their_mean_size": 11.7}, "rev-vdW-DF2 against r²SCAN+rVV10": {"on_each_member's_sign": {"agree": 6, "disagree": 0}, "on_each_pair's_order": {"agree": 15, "disagree": 0}, "mean_difference": 0.09, "mean_absolute_difference_as_percent_of_the_mean_size": 13.6, "mean_absolute_difference_in_changes_between_members_as_percent_of_their_mean_size": 25.7}, "ωB97M-V against r²SCAN+rVV10": {"on_each_member's_sign": {"agree": 6, "disagree": 0}, "on_each_pair's_order": {"agree": 15, "disagree": 0}, "mean_difference": -0.0683, "mean_absolute_difference_as_percent_of_the_mean_size": 9.3, "mean_absolute_difference_in_changes_between_members_as_percent_of_their_mean_size": 9.0}, "RPBE against r²SCAN+rVV10": {"on_each_member's_sign": {"agree": 0, "disagree": 6}, "on_each_pair's_order": {"agree": 2, "disagree": 7, "too_close_to_tell": 6}, "mean_difference": 1.03, "mean_absolute_difference_as_percent_of_the_mean_size": 139.6, "mean_absolute_difference_in_changes_between_members_as_percent_of_their_mean_size": 110.6}, "CCSD(T) on a cluster against r²SCAN+rVV10": {"on_each_member's_sign": {"agree": 4, "disagree": 0}, "on_each_pair's_order": {"agree": 6, "disagree": 0}, "mean_difference": -0.055, "mean_absolute_difference_as_percent_of_the_mean_size": 9.5, "mean_absolute_difference_in_changes_between_members_as_percent_of_their_mean_size": 12.7}}}, {"quantity": "the reaction energy, in eV", "methods_and_checks": [{"for": ["Si(100)-(2×1), with one H on each dimer atom"], "about": "Plane-wave PAW DFT on slabs in the DFT code, with no zero-point terms. A learned potential proposed the structures, r²SCAN+rVV10 converged them, and any other method is a single point on those. This sort of step hasn't been checked against measurements. Where 17 of our saddles' energies from the gas were set against experiments, mostly for small molecules on silicon and metals, r²SCAN+rVV10 was off by 0.38 eV on average (70% of their mean size), and too low in 16. On the same structures the error was 0.30 eV (55%) in rev-vdW-DF2, 0.28 eV (51%) in RPBE. RPBE has no dispersion term, so can put a state that dispersion binds, as it does a large adsorbed molecule, far too high. The methods' agreement is therefore also counted without it. A value “on a cluster” is a hybrid's on the slab, corrected to the named method on a cluster that is cut from it, and so isn't independent of that hybrid's."}, {"for": ["amorphous SiO₂ with 4.1 OH per nm²", "α-cristobalite SiO₂(101) with 4.9 single silanols per nm²", "β-Si₃N₄(0001) with 6.0 NH₂ and 6.0 NH per nm²"], "about": "Plane-wave PAW DFT on slabs in the DFT code, with no zero-point terms. A learned potential proposed the structures, r²SCAN+rVV10 converged them, and any other method is a single point on those. This sort of step missed our check against measurements. Against 4 measured apparent activation energies, of silanes with silica's OH and of water with Al–CH₃, with zero-point terms added, r²SCAN+rVV10 was off by 0.27 eV on average (31% of their mean size), and too low in 2. On the same structures the error was 0.26 eV (30%) in HSE06-D3(BJ), 0.28 eV (33%) in rev-vdW-DF2, 0.48 eV (56%) in RPBE. Of 5 differences over 0.3 eV between those cases, r²SCAN+rVV10 had the right sign in 3, and was off by 0.45 eV (55%) on average. One reference was measured in supercritical CO₂, and one is our slope through two measured rates. No barrier of a metal precursor, or on a nitride, was checked. As a rough test of energies, one molecule's ligand exchanges in r²SCAN+rVV10 released this share of a whole cycle's measured heat, which includes the film's condensation: 72% for Al₂O₃. RPBE has no dispersion term, so can put a state that dispersion binds, as it does a large adsorbed molecule, far too high. The methods' agreement is therefore also counted without it. A value “on a cluster” is a hybrid's on the slab, corrected to the named method on a cluster that is cut from it, and so isn't independent of that hybrid's."}, {"for": ["hydroxylated monoclinic HfO₂(-111), with 2.3 terminal OH and 2.3 bridging OH per nm²", "hydroxylated α-Al₂O₃(0001), with 15.3 bridging OH per nm²"], "about": "Plane-wave PAW DFT on slabs in the DFT code, with no zero-point terms. A learned potential proposed the structures, r²SCAN+rVV10 converged them, and any other method is a single point on those. This sort of step missed our check against measurements. Against 4 measured apparent activation energies, of silanes with silica's OH and of water with Al–CH₃, with zero-point terms added, r²SCAN+rVV10 was off by 0.27 eV on average (31% of their mean size), and too low in 2. On the same structures the error was 0.26 eV (30%) in HSE06-D3(BJ), 0.28 eV (33%) in rev-vdW-DF2, 0.48 eV (56%) in RPBE. Of 5 differences over 0.3 eV between those cases, r²SCAN+rVV10 had the right sign in 3, and was off by 0.45 eV (55%) on average. One reference was measured in supercritical CO₂, and one is our slope through two measured rates. No barrier of a metal precursor, or on a nitride, was checked. As a rough test of energies, one molecule's ligand exchanges in r²SCAN+rVV10 released this share of a whole cycle's measured heat, which includes the film's condensation: 72% for Al₂O₃. RPBE has no dispersion term, so can put a state that dispersion binds, as it does a large adsorbed molecule, far too high. The methods' agreement is therefore also counted without it."}], "members": [{"member": "Si(100)-(2×1), with one H on each dimer atom", "note": "Its own record lists a doubt.", "r²SCAN+rVV10": 0.51, "CCSD(T) on a cluster": 0.36, "HSE06-D3(BJ)": 0.21, "rev-vdW-DF2": 0.4, "RPBE": 1.11, "ωB97M-V": 0.41}, {"member": "amorphous SiO₂ with 4.1 OH per nm²", "note": "Its own record lists a doubt. It lies at whichever site of one amorphous patch its own search chose, so a difference from another member can be that of their sites.", "r²SCAN+rVV10": -0.7, "HSE06-D3(BJ)": -0.81, "rev-vdW-DF2": -0.65, "RPBE": -0.02, "ωB97M-V": -0.76}, {"member": "hydroxylated monoclinic HfO₂(-111), with 2.3 terminal OH and 2.3 bridging OH per nm²", "note": "Its own record lists a doubt. In RPBE another of its products lies lower.", "r²SCAN+rVV10": -1.18, "HSE06-D3(BJ)": -1.37, "rev-vdW-DF2": -0.9, "RPBE": 0.28, "ωB97M-V": -1.23}, {"member": "hydroxylated α-Al₂O₃(0001), with 15.3 bridging OH per nm²", "r²SCAN+rVV10": -0.46, "HSE06-D3(BJ)": -0.62, "rev-vdW-DF2": -0.38, "RPBE": 0.79, "ωB97M-V": -0.58}, {"member": "α-cristobalite SiO₂(101) with 4.9 single silanols per nm²", "note": "Its own record lists a doubt. In RPBE another of its products lies lower.", "r²SCAN+rVV10": -0.64, "HSE06-D3(BJ)": -0.73, "rev-vdW-DF2": -0.56, "RPBE": 0.18, "ωB97M-V": -0.7}, {"member": "β-Si₃N₄(0001) with 6.0 NH₂ and 6.0 NH per nm²", "note": "Its own record lists a doubt. In RPBE another of its products lies lower.", "r²SCAN+rVV10": -0.22, "HSE06-D3(BJ)": -0.4, "rev-vdW-DF2": -0.18, "RPBE": 0.72, "ωB97M-V": -0.32}], "agreement": {"margin": 0.03, "all methods but CCSD(T) on a cluster and RPBE": {"on_each_member's_sign": {"agree": 6, "disagree": 0}, "on_each_pair's_order": {"agree": 15, "disagree": 0}}, "all methods": {"on_each_member's_sign": {"agree": 1, "disagree": 4, "too_close_to_tell": 1}, "on_each_pair's_order": {"agree": 12, "disagree": 3}}, "HSE06-D3(BJ) against r²SCAN+rVV10": {"on_each_member's_sign": {"agree": 6, "disagree": 0}, "on_each_pair's_order": {"agree": 15, "disagree": 0}, "mean_difference": -0.172, "mean_absolute_difference_as_percent_of_the_mean_size": 27.8, "mean_absolute_difference_in_changes_between_members_as_percent_of_their_mean_size": 13.0}, "rev-vdW-DF2 against r²SCAN+rVV10": {"on_each_member's_sign": {"agree": 6, "disagree": 0}, "on_each_pair's_order": {"agree": 15, "disagree": 0}, "mean_difference": 0.07, "mean_absolute_difference_as_percent_of_the_mean_size": 17.3, "mean_absolute_difference_in_changes_between_members_as_percent_of_their_mean_size": 20.9}, "ωB97M-V against r²SCAN+rVV10": {"on_each_member's_sign": {"agree": 6, "disagree": 0}, "on_each_pair's_order": {"agree": 15, "disagree": 0}, "mean_difference": -0.0817, "mean_absolute_difference_as_percent_of_the_mean_size": 13.2, "mean_absolute_difference_in_changes_between_members_as_percent_of_their_mean_size": 5.1}, "RPBE against r²SCAN+rVV10": {"on_each_member's_sign": {"agree": 1, "disagree": 4, "too_close_to_tell": 1}, "on_each_pair's_order": {"agree": 12, "disagree": 3}, "mean_difference": 0.958, "mean_absolute_difference_as_percent_of_the_mean_size": 155.0, "mean_absolute_difference_in_changes_between_members_as_percent_of_their_mean_size": 60.9}}}]}